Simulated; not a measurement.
{"material": "amorphous Sc₀.₅Ti₀.₅O₁.₂₇N₀.₃₂ on monolayer WS₂", "family": "amorphous insulators on monolayer channels", "design": {"channel": "WS2", "host": "Ti", "guest": "Sc", "share": 0.5, "nitrogen": 0.2}, "what": "one periodic stack of amorphous Sc₀.₅Ti₀.₅O₁.₂₇N₀.₃₂ and monolayer WS₂, with two interfaces", "formula": "Sc23Ti23W12H8N15O62S24", "method": "A stack is periodic, with one perfect trigonal prismatic sheet of 12 formula units between the two faces of a film of the insulator. The film was melted and quenched alone by the learned potential PET-MAD, with every mass set to 25 u, and four hydrogens on each face, which extra anions balance (two H₂O in an oxide). Restraints kept it within 21 Å, the anions apart, and each hydrogen on an anion near its face. That potential, with D3's dispersion, laid the sheet on the film and set the stack's height. Then r²SCAN+rVV10 relaxed its atoms for up to about eight steps at Γ, and r²SCAN at one other k-point lined up the sheet and the film's middle by the potentials at their atoms. The insulator's edges are medians over 6 cells of the glass alone, which PET-MAD quenched and r²SCAN relaxed. They are from PBE0 with 1/ε∞ of exact exchange, in one snapshot of PET-MAD's zero-point and 300 K vibrations. The sheet is cut from the 2H crystal, as r²SCAN+rVV10 relaxes that. Its edges are the free sheet's in HSE06, each moved as spin–orbit coupling moves r²SCAN's. The code is our DFT code, but for the crystal, the spin–orbit shifts and the glass's ε∞, which are VASP's.", "check_against_measurements": {"summary": "This method failed its check, against 20 barriers for holes by photoemission on MoS₂ and WS₂ of one or more layers. A change of insulator was 1.31 eV off (root mean square), where 0.5 was allowed and predicting no change gives 1.28. The values were 1.0 eV off, and the worst, one each of TiO₂ and ZnO, 2.5 eV. Three changes of channel on silica were 0.95 eV off, against 0.57. Six conduction edges by internal photoemission were from 0.4 eV too low to 1.4 eV too high. These figures are from before hydrogen was tethered to the anions in the melt. The channel's gap, which the barrier for electrons subtracts, is unchecked, as are the density, the permittivity and the bonds.", "properties": {}}, "caveats": ["The barriers rest on the dipoles of the film's faces, which the potential and the assumed amount of hydrogen set, and the standard errors leave that out. The potential feels no long-range field, and nothing keeps a film unpolarised. So a stack's barriers are for the film's middle, between faces whose own can differ by 2 eV. An insulator that is grown on a sheet may meet it quite differently, and its screening of the sheet's gap isn't included.", "A stack has a gap if r²SCAN gives it over 0.3 eV at its one k-point. The others are averaged in, and the mean is unsound if they are the majority.", "By our own rule, a cell is partly crystallised if its cations' strongest Bragg peak is over half a perfect crystal's. Glassy ones have 0.15 to 0.4 of it, and some lie between.", "The hybrid's gaps of these glasses can miss those of real films by about 2 eV either way. Silica's is 9.9 eV against a measured 8.9 (Afanas'ev and Stesmans, 2000).", "The quick quench leaves defects in some films, such as molecules of water, or silicon with under four anions."], "this_stack": {"electron_barrier_ev": 0.69, "hole_barrier_ev": 1.231, "r2scan_gap_at_one_k_point_ev": 2.146}, "mean_of_all_stacks": {"electron_barrier_ev": 0.72, "hole_barrier_ev": 1.196, "percent_with_a_gap": 100.0}, "partly_crystallised": false, "strongest_bragg_peak_of_the_cations": 0.301, "closest_pair_across_without_hydrogen": {"atoms": "S–O", "angstrom": 2.77}, "hydrogens_on_no_anion": 0, "oxygens_with_two_or_more_hydrogens": 0, "quench_ps": 14.4, "structure_from_learned_potential": {"lattice_angstrom": [[10.97, 0.0, 0.0], [-5.485, 9.5, 0.0], [0.0, 0.0, 23.397]], "sites_fractional": [["W", 0.1565, 0.671, 0.0646], ["S", 0.8225, 0.3369, 0.9985], ["S", 0.8251, 0.338, 0.1305], ["W", 0.3223, 0.0037, 0.0662], ["S", 0.9898, 0.6708, 0.9978], ["S", 0.9905, 0.6712, 0.1316], ["W", 0.1555, 0.1698, 0.0644], ["S", 0.8229, 0.8372, 0.9983], ["S", 0.8237, 0.8373, 0.1311], ["W", 0.3229, 0.5044, 0.0641], ["S", 0.9884, 0.1694, 0.9977], ["S", 0.9896, 0.1708, 0.1314], ["W", 0.4898, 0.8374, 0.0655], ["S", 0.1566, 0.5047, 0.9973], ["S", 0.1569, 0.5044, 0.1311], ["W", 0.4895, 0.3378, 0.0657], ["S", 0.1577, 0.0037, 0.9982], ["S", 0.156, 0.0048, 0.1321], ["W", 0.6562, 0.6703, 0.0649], ["S", 0.324, 0.3371, 0.998], ["S", 0.3203, 0.3376, 0.1306], ["W", 0.8229, 0.0042, 0.0651], ["S", 0.4909, 0.672, 0.9981], ["S", 0.4893, 0.6698, 0.1314], ["W", 0.6564, 0.1705, 0.0654], ["S", 0.3246, 0.8393, 0.9986], ["S", 0.323, 0.8367, 0.1322], ["W", 0.8237, 0.5048, 0.0648], ["S", 0.4885, 0.1702, 0.0002], ["S", 0.4903, 0.1718, 0.1327], ["W", 0.9907, 0.8374, 0.0649], ["S", 0.6556, 0.5029, 0.9983], ["S", 0.6575, 0.5054, 0.1315], ["W", 0.991, 0.3375, 0.0643], ["S", 0.656, 0.0039, 0.9988], ["S", 0.6565, 0.0048, 0.1318], ["Sc", 0.2542, 0.9116, 0.4601], ["Ti", 0.1267, 0.8106, 0.7726], ["O", 0.5386, 0.5949, 0.2994], ["Ti", 0.6063, 0.7529, 0.4421], ["O", 0.2756, 0.0875, 0.4248], ["Ti", 0.5738, 0.7876, 0.3054], ["N", 0.8503, 0.0969, 0.4139], ["O", 0.9404, 0.6256, 0.4183], ["Ti", 0.8341, 0.2378, 0.7461], ["Sc", 0.6989, 0.0392, 0.6441], ["O", 0.8762, 0.4932, 0.6327], ["Sc", 0.083, 0.2521, 0.6028], ["O", 0.589, 0.9537, 0.3397], ["O", 0.3386, 0.4475, 0.6568], ["N", 0.6054, 0.9264, 0.4709], ["Sc", 0.2943, 0.1779, 0.6621], ["Ti", 0.6787, 0.8572, 0.7537], ["Ti", 0.5222, 0.4798, 0.7026], ["O", 0.3724, 0.0327, 0.6759], ["O", 0.5144, 0.634, 0.7414], ["Ti", 0.5317, 0.2303, 0.5277], ["Sc", 0.4305, 0.667, 0.6644], ["Ti", 0.607, 0.2684, 0.8423], ["Ti", 0.8795, 0.7422, 0.4621], ["O", 0.3875, 0.6756, 0.5856], ["O", 0.8042, 0.6498, 0.532], ["O", 0.5003, 0.3708, 0.5165], ["Ti", 0.9966, 0.0531, 0.7439], ["O", 0.4534, 0.3561, 0.2378], ["O", 0.5775, 0.8408, 0.8151], ["Sc", 0.4631, 0.2564, 0.4033], ["O", 0.1638, 0.9838, 0.6152], ["O", 0.5942, 0.2163, 0.4579], ["O", 0.3374, 0.2106, 0.3218], ["O", 0.5286, 0.983, 0.5907], ["O", 0.4701, 0.1431, 0.784], ["O", 0.4269, 0.6584, 0.4114], ["Ti", 0.2287, 0.6284, 0.356], ["O", 0.9959, 0.6773, 0.7205], ["O", 0.3898, 0.0035, 0.2595], ["Sc", 0.669, 0.1069, 0.4048], ["O", 0.9903, 0.543, 0.5261], ["O", 0.1007, 0.1737, 0.6804], ["O", 0.6768, 0.4555, 0.8512], ["O", 0.6286, 0.1655, 0.8985], ["O", 0.6252, 0.3985, 0.3414], ["O", 0.2649, 0.2436, 0.5842], ["N", 0.6116, 0.6222, 0.637], ["O", 0.8917, 0.789, 0.6244], ["Sc", 0.1968, 0.376, 0.7376], ["Ti", 0.0387, 0.7303, 0.3484], ["Sc", 0.9505, 0.4592, 0.4443], ["Sc", 0.1652, 0.0436, 0.3498], ["O", 0.3615, 0.3152, 0.7412], ["Ti", 0.1692, 0.0577, 0.5469], ["O", 0.4032, 0.23, 0.8734], ["O", 0.1585, 0.5404, 0.4357], ["O", 0.8502, 0.3215, 0.3754], ["O", 0.0736, 0.8534, 0.5093], ["Sc", 0.3194, 0.9211, 0.5956], ["O", 0.5386, 0.8793, 0.7015], ["O", 0.4173, 0.4156, 0.3973], ["N", 0.2441, 0.8199, 0.3756], ["Sc", 0.4264, 0.4653, 0.5691], ["N", 0.0555, 0.5778, 0.3236], ["O", 0.022, 0.1014, 0.5409], ["Ti", 0.8276, 0.6962, 0.6941], ["Sc", 0.2077, 0.5975, 0.5367], ["Ti", 0.6761, 0.5973, 0.3505], ["N", 0.0326, 0.7056, 0.8342], ["N", 0.349, 0.0684, 0.5321], ["N", 0.0966, 0.1941, 0.7934], ["Sc", 0.8355, 0.5274, 0.7997], ["Sc", 0.2769, 0.1736, 0.8042], ["Ti", 0.2836, 0.4478, 0.4342], ["O", 0.1449, 0.9889, 0.7614], ["N", 0.8258, 0.8759, 0.4672], ["O", 0.3263, 0.8102, 0.5154], ["N", 0.7051, 0.7998, 0.3612], ["Ti", 0.7213, 0.7367, 0.5781], ["Sc", 0.012, 0.257, 0.3675], ["O", 0.161, 0.7184, 0.6123], ["O", 0.0046, 0.8737, 0.3944], ["Ti", 0.5202, 0.8461, 0.5396], ["O", 0.7111, 0.9047, 0.5823], ["O", 0.1026, 0.8819, 0.2894], ["O", 0.506, 0.1183, 0.3559], ["N", 0.6715, 0.1912, 0.6959], ["O", 0.0172, 0.0927, 0.3334], ["O", 0.2151, 0.4414, 0.3399], ["Sc", 0.9843, 0.7006, 0.576], ["O", 0.8689, 0.1922, 0.6024], ["O", 0.5067, 0.3277, 0.6468], ["O", 0.2841, 0.4628, 0.5138], ["O", 0.6667, 0.8605, 0.2397], ["O", 0.8704, 0.2819, 0.4986], ["N", 0.7007, 0.4977, 0.7207], ["Ti", 0.6861, 0.354, 0.6602], ["Sc", 0.0749, 0.5579, 0.6712], ["N", 0.8357, 0.8208, 0.7466], ["O", 0.5694, 0.6804, 0.5201], ["Ti", 0.4731, 0.0238, 0.7316], ["O", 0.0848, 0.4388, 0.5994], ["Ti", 0.4084, 0.9286, 0.3241], ["Sc", 0.8361, 0.0579, 0.5022], ["O", 0.2617, 0.5037, 0.8157], ["O", 0.1363, 0.2754, 0.4305], ["Sc", 0.3805, 0.7024, 0.7867], ["O", 0.3751, 0.7377, 0.3009], ["O", 0.6926, 0.6153, 0.4285], ["N", 0.812, 0.0511, 0.7333], ["O", 0.0061, 0.3729, 0.7173], ["O", 0.3177, 0.8525, 0.7723], ["O", 0.8407, 0.6392, 0.3148], ["O", 0.7157, 0.3003, 0.2536], ["O", 0.6862, 0.2917, 0.58], ["Ti", 0.875, 0.9521, 0.3878], ["Sc", 0.3685, 0.4056, 0.3111], ["Ti", 0.8846, 0.3589, 0.5684], ["N", 0.7832, 0.3162, 0.8038], ["Sc", 0.8238, 0.4394, 0.3164], ["O", 0.2582, 0.6085, 0.7141], ["Sc", 0.5002, 0.2134, 0.2759], ["H", 0.751, 0.2868, 0.2176], ["H", 0.1755, 0.8953, 0.2623], ["H", 0.5223, 0.4334, 0.2152], ["H", 0.7434, 0.853, 0.2234], ["H", 0.7134, 0.1603, 0.8961], ["H", 0.0487, 0.722, 0.8771], ["H", 0.2202, 0.4519, 0.8502], ["H", 0.404, 0.2843, 0.906]]}, "structure_after_r2scan": {"lattice_angstrom": [[10.97, 0.0, 0.0], [-5.485, 9.5, 0.0], [0.0, 0.0, 23.397]], "sites_fractional": [["W", 0.161, 0.6969, 0.0608], ["S", 0.8265, 0.3627, 0.9938], ["S", 0.83, 0.364, 0.1273], ["W", 0.3277, 0.03, 0.0614], ["S", 0.9937, 0.6965, 0.9939], ["S", 0.9947, 0.6965, 0.1282], ["W", 0.1604, 0.196, 0.0602], ["S", 0.8274, 0.8633, 0.9945], ["S", 0.8286, 0.8627, 0.1285], ["W", 0.3273, 0.531, 0.0597], ["S", 0.9928, 0.195, 0.9936], ["S", 0.9958, 0.1979, 0.1281], ["W", 0.4944, 0.8633, 0.0618], ["S", 0.1605, 0.5307, 0.9929], ["S", 0.1614, 0.5302, 0.1275], ["W", 0.4941, 0.3637, 0.0614], ["S", 0.1613, 0.029, 0.9937], ["S", 0.161, 0.0307, 0.1282], ["W", 0.6606, 0.6967, 0.0616], ["S", 0.3279, 0.3632, 0.9932], ["S", 0.3249, 0.3643, 0.1263], ["W", 0.828, 0.0297, 0.0621], ["S", 0.4958, 0.6986, 0.9938], ["S", 0.4923, 0.6949, 0.1282], ["W", 0.6612, 0.1962, 0.0615], ["S", 0.3289, 0.8643, 0.994], ["S", 0.3268, 0.8627, 0.1285], ["W", 0.8274, 0.5301, 0.0611], ["S", 0.4952, 0.1973, 0.9952], ["S", 0.4942, 0.1967, 0.1287], ["W", 0.9946, 0.8632, 0.0611], ["S", 0.6606, 0.5304, 0.9943], ["S", 0.6609, 0.5301, 0.1286], ["W", 0.9951, 0.3634, 0.0602], ["S", 0.6624, 0.0292, 0.9957], ["S", 0.661, 0.0302, 0.1292], ["Sc", 0.3004, 0.9247, 0.457], ["Ti", 0.1239, 0.7927, 0.7727], ["O", 0.5254, 0.5929, 0.2973], ["Ti", 0.6052, 0.7457, 0.4458], ["O", 0.2532, 0.0939, 0.4466], ["Ti", 0.5678, 0.7873, 0.3036], ["N", 0.8548, 0.1022, 0.4186], ["O", 0.9364, 0.6205, 0.4164], ["Ti", 0.836, 0.2192, 0.7488], ["Sc", 0.7085, 0.025, 0.6462], ["O", 0.8736, 0.4643, 0.64], ["Sc", 0.0867, 0.2382, 0.5995], ["O", 0.5905, 0.9664, 0.3399], ["O", 0.3414, 0.4366, 0.6563], ["N", 0.6038, 0.9205, 0.4752], ["Sc", 0.2943, 0.1626, 0.6555], ["Ti", 0.6747, 0.8385, 0.7579], ["Ti", 0.5218, 0.4616, 0.7025], ["O", 0.3693, 0.0209, 0.6759], ["O", 0.514, 0.622, 0.7434], ["Ti", 0.5506, 0.2479, 0.5277], ["Sc", 0.4328, 0.6558, 0.6671], ["Ti", 0.6014, 0.2399, 0.8441], ["Ti", 0.8869, 0.7452, 0.4604], ["O", 0.3896, 0.6521, 0.5862], ["O", 0.8275, 0.6618, 0.534], ["O", 0.4898, 0.369, 0.5087], ["Ti", 0.9977, 0.0365, 0.7422], ["O", 0.4308, 0.3461, 0.239], ["O", 0.5747, 0.827, 0.8191], ["Sc", 0.464, 0.2755, 0.4134], ["O", 0.1704, 0.9712, 0.6006], ["O", 0.6265, 0.2571, 0.4571], ["O", 0.344, 0.2103, 0.3343], ["O", 0.5305, 0.9567, 0.5988], ["O", 0.4693, 0.1281, 0.7834], ["O", 0.4114, 0.6498, 0.4244], ["Ti", 0.203, 0.6105, 0.3445], ["O", 0.9989, 0.6671, 0.7193], ["O", 0.4033, 0.0219, 0.2726], ["Sc", 0.6683, 0.1088, 0.4111], ["O", 0.9937, 0.5365, 0.5287], ["O", 0.1027, 0.1557, 0.677], ["O", 0.6739, 0.4276, 0.8584], ["O", 0.5885, 0.1042, 0.8937], ["O", 0.6146, 0.3824, 0.3451], ["O", 0.272, 0.2381, 0.5801], ["N", 0.6213, 0.6147, 0.6406], ["O", 0.8982, 0.7882, 0.6294], ["Sc", 0.1976, 0.3621, 0.7356], ["Ti", 0.0448, 0.746, 0.3502], ["Sc", 0.9307, 0.4479, 0.4472], ["Sc", 0.1556, 0.0762, 0.367], ["O", 0.3598, 0.2983, 0.7387], ["Ti", 0.193, 0.0691, 0.5281], ["O", 0.401, 0.2253, 0.8711], ["O", 0.1234, 0.486, 0.4187], ["O", 0.8426, 0.3183, 0.374], ["O", 0.0916, 0.857, 0.5014], ["Sc", 0.3313, 0.9211, 0.5944], ["O", 0.5395, 0.8637, 0.7059], ["O", 0.4351, 0.4421, 0.3942], ["N", 0.2263, 0.7911, 0.3808], ["Sc", 0.4213, 0.4633, 0.5671], ["N", 0.0451, 0.5925, 0.3113], ["O", 0.0374, 0.1017, 0.5324], ["Ti", 0.8236, 0.6803, 0.6958], ["Sc", 0.2033, 0.5942, 0.5457], ["Ti", 0.6566, 0.5898, 0.3533], ["N", 0.0267, 0.6835, 0.8341], ["N", 0.3869, 0.0761, 0.5321], ["N", 0.0965, 0.1778, 0.7906], ["Sc", 0.8261, 0.5063, 0.8044], ["Sc", 0.2786, 0.1582, 0.8016], ["Ti", 0.282, 0.4539, 0.4349], ["O", 0.1408, 0.9694, 0.7627], ["N", 0.8187, 0.8703, 0.4665], ["O", 0.3297, 0.8019, 0.5195], ["N", 0.6826, 0.7914, 0.3642], ["Ti", 0.7303, 0.7287, 0.5812], ["Sc", 0.0076, 0.2627, 0.3667], ["O", 0.1672, 0.7097, 0.6136], ["O", 0.9941, 0.8777, 0.3948], ["Ti", 0.5223, 0.8311, 0.5429], ["O", 0.7211, 0.8955, 0.5834], ["O", 0.1262, 0.9181, 0.3033], ["O", 0.45, 0.0547, 0.3955], ["N", 0.6721, 0.1708, 0.698], ["O", 0.9923, 0.0864, 0.3316], ["O", 0.1965, 0.4379, 0.3193], ["Sc", 0.018, 0.745, 0.5753], ["O", 0.8731, 0.1757, 0.5998], ["O", 0.5096, 0.3184, 0.6458], ["O", 0.2629, 0.4453, 0.5128], ["O", 0.6712, 0.8659, 0.2396], ["O", 0.8673, 0.2743, 0.5009], ["N", 0.6976, 0.4792, 0.7241], ["Ti", 0.686, 0.3356, 0.6637], ["Sc", 0.0734, 0.5459, 0.6736], ["N", 0.8313, 0.8006, 0.7498], ["O", 0.5743, 0.6708, 0.5233], ["Ti", 0.4723, 0.0082, 0.7307], ["O", 0.0861, 0.4264, 0.6032], ["Ti", 0.4038, 0.924, 0.3334], ["Sc", 0.8385, 0.0533, 0.5067], ["O", 0.2608, 0.4825, 0.815], ["O", 0.1726, 0.2692, 0.4073], ["Sc", 0.3776, 0.685, 0.7889], ["O", 0.3739, 0.7412, 0.3031], ["O", 0.6951, 0.616, 0.4308], ["N", 0.8127, 0.0327, 0.7338], ["O", 0.0054, 0.3572, 0.7199], ["O", 0.315, 0.8363, 0.7726], ["O", 0.8211, 0.6371, 0.3189], ["O", 0.7097, 0.3114, 0.2538], ["O", 0.6899, 0.2814, 0.5827], ["Ti", 0.8591, 0.95, 0.3874], ["Sc", 0.3534, 0.4004, 0.3123], ["Ti", 0.891, 0.3538, 0.5716], ["N", 0.7761, 0.2932, 0.8059], ["Sc", 0.8229, 0.4487, 0.3181], ["O", 0.2583, 0.5928, 0.7155], ["Sc", 0.4998, 0.2295, 0.279], ["H", 0.7441, 0.287, 0.2204], ["H", 0.2027, 0.9425, 0.2765], ["H", 0.4939, 0.4273, 0.2166], ["H", 0.7729, 0.9137, 0.2405], ["H", 0.6177, 0.038, 0.8822], ["H", 0.0442, 0.7043, 0.8767], ["H", 0.2227, 0.429, 0.8494], ["H", 0.4197, 0.303, 0.8957]]}, "definitions": "The barrier for holes is the channel's valence edge less the insulator's, and that for electrons is the insulator's conduction edge less the channel's. By our own rule, the glass's valence edge passes over one filled level for every 20 anions, which in oxides usually puts it 0.2 to 0.7 eV under the highest, and with nitrogen can put it further. Its conduction edge passes over up to as many empty levels that are spread over fewer than ten atoms.", "run_times": ["r²SCAN and HSE06 on the channel in our DFT code, 2 runs (3 to 12 atoms): 22 to 28 s each on 16 vCPUs (AMD EPYC, Intel Xeon).", "melt, quench and vibrations of the glass with PET-MAD, 6 runs (109 atoms): 969 to 2,517 s each on 4 vCPUs (AMD EPYC, Intel Xeon).", "r²SCAN relaxation of the glass in our DFT code, 6 runs (109 atoms): 212 to 484 s each on 16 vCPUs (AMD EPYC).", "levels of the glass in our DFT code, once with HSE06 and twice with dielectric-dependent PBE0, 6 runs (109 atoms): 294 to 658 s each on 16 vCPUs (AMD EPYC, Intel Xeon).", "melt and quench of the film with PET-MAD, 16 runs (131 atoms): 797 to 1,098 s each on 4 vCPUs (Intel Xeon).", "relaxation of the sheet on the film with PET-MAD and D3, 16 runs (167 atoms): 340 to 648 s each on 4 vCPUs (AMD EPYC, Intel Xeon).", "r²SCAN+rVV10 relaxation of the stack in our DFT code, 16 runs (167 atoms): 54 to 185 s each on 16 vCPUs (AMD EPYC, Intel Xeon)."]}